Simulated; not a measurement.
{"formula": "Mg3Ni4In", "space_group": "P4/mmm", "property": "Bader charges", "method": {"name": "r²SCAN, with Bader's analysis of the density", "program": "our DFT code", "known_error": "In our tests on over 100 crystals, our DFT code's and VASP's mean charges of an element differed by 0.01 e in the median, and by about 0.3 e at most, in perchlorates, where our DFT code's match a calculation with all the electrons."}, "notes": ["A Bader charge is not an oxidation state: in a salt it's usually smaller, and in an alloy it also counts how the atoms share the space.", "Our own script averages the atoms' charges, and gives any maximum of the density on a bond between two like atoms of a non-metal or metalloid to those atoms.", "Electrons between the atoms, as in an electride, count as an atom's unless the density has a maximum there."], "caution": "The crystal's structure or ground state is in some doubt; see the notes after the results.", "values": {"mean_charges_e": {"Mg": 1.57, "Ni": -1.18, "In": -0.01}, "mean_basin_volumes_Å3": {"Mg": 5.3, "Ni": 19.6, "In": 18.2}}, "structure": {"cell": {"a": 4.293, "c": 6.104}, "sites": [["Mg", "1a", 0, 0, 0], ["Mg", "1b", 0, 0, 0.5], ["Mg", "1c", 0.5, 0.5, 0], ["Ni", "4i", 0, 0.5, 0.2475], ["In", "1d", 0.5, 0.5, 0.5]], "relaxed_in": "r²SCAN", "starting_structure": "a calculated one from the Alexandria database"}, "ground_state": {"method": "r²SCAN", "program": "our DFT code", "energy_above_hull_meV_per_atom": 46, "magnetic_order": "ferromagnetic", "kind_of_order_is_decided_in_this_method": false}, "notes_on_the_results": {"notes": ["The remaining notes are on the crystal's structure and ground state.", "The magnetic order is undecided, since the lowest states are too close to rank with confidence. DFT often gives a metal weak moments that the real one lacks, so this one's may not be real."]}, "run_times": {"this_property": ["Our DFT code, r²SCAN single point with Bader charges (8 atoms, 768 k-points, spin-polarised): 72 s on 4 vCPUs (AMD EPYC)."]}}